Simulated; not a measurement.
{"formula": "Hf3Al3N", "space_group": "Fd-3m", "property": "dilute substitutional solute", "of": {"solute": "Co"}, "method": {"name": "r²SCAN supercell, relaxed in a fixed cell and corrected for its strain", "program": "dft", "known_error": "In pure non-magnetic metals, plain r²SCAN missed 22 measured heats of solution by 0.13 eV on average and up to 0.5, 32 changes of volume by 0.6 Å³ and up to 3.8, with transition metals' the worst, and 18 bindings with a vacancy by 0.07 eV and up to 0.2, and all three heats at saturation were 0.3 to 0.7 eV too high; no compound was checked."}, "notes": ["One atom of Co took the place of one of Al or N or Hf in a supercell of 56 atoms that repeats every 8.6 Å, and the atoms were relaxed in the fixed cell. Each of four unlike sites was calculated.", "An element's sites are numbered in the order in which the structure lists them.", "The values leave out spin–orbit coupling."], "structure": {"origin_choice": 2, "cell": {"a": 12.12}, "sites": [["Hf", "48f", 0.4406, 0.125, 0.125], ["Al", "16c", 0, 0, 0], ["Al", "32e", 0.2105, 0.2105, 0.2105], ["N", "16d", 0.5, 0.5, 0.5]], "relaxed_in": "r²SCAN", "starting_structure": "a calculated one from the Alexandria database"}, "values": {"replaces": "Al", "site": ["Al", "16c", 0, 0, 0], "heat_of_solution_from_its_element_eV": -1.52, "chemical_potential_of_the_replaced_atom_for_that_heat_from_its_element_eV": -0.55, "heat_of_solution_at_saturation_eV": -0.9, "change_of_volume_Å3_per_solute_atom": -6.6}, "ground_state": {"method": "r²SCAN", "program": "dft", "energy_above_hull_meV_per_atom": 37, "magnetic_order": "none"}, "notes_on_the_results": {"notes": ["Its heat of solution on Al1 is −1.52 eV, counted from ferromagnetic fcc Co (space group Fm-3m, lower in r²SCAN than its usual form), so dissolving it gives off heat. By these energies the host lies above a mixture of other phases, and so can't grow in equilibrium. The conditions that those would set stand in for its growth, with a chemical potential, counted from the element at 0 K, of −0.55 eV for Al. The heat would be −0.87 eV on Al2, 1.77 eV on N and 2.39 eV on Hf. At saturation the heat on Al1 is −0.90 eV, with chemical potentials, counted from the elements at 0 K, of −0.62 eV for Co and −0.55 eV for Al, in equilibrium with solid HfAl₂ from the Materials Project, solid HfN from OQMD, solid Hf₃AlN from the Materials Project and solid Co₂HfAl from the Materials Project. That heat depends on how stable solid HfN really is, for which only a predicted structure was used. With little or no cost even then, it may dissolve far beyond the dilute limit, or form a compound that isn't listed. The host lies 37 meV per atom above its competing phases of other formulas, and is taken as level with them for the chemical potentials, which is a convention: setting them by the host and some of those phases could move a heat by many times that much. r²SCAN puts the magnetic metal Co too low in energy beside many of its compounds, so a heat that is counted from it may be some tenths of an eV too high, above all where the solute loses its moment.", "With the Co on Al1, relaxing moves the nearest atoms: 6 Al by 0.15 Å inwards; 6 Hf by under 0.01 Å. The Co stays on the site, and as nearest neighbours has 6 Al at 2.49 Å and 6 Hf at 3.15 Å. By the cell's stress and the host's bulk modulus, each atom of Co would shrink the crystal by 6.6 Å³, or 42% of a mean atom's volume. For the fixed cell's strain, 0.02 eV has been taken off its energy there. The Co has next to no moment.", "On Al2 the Co would change the volume by −6.0 Å³, has next to no moment, and has 6 Al at 2.47 to 2.75 Å and 6 Hf at 2.91 to 3.16 Å. On N it would change the volume by +13.7 Å³, has next to no moment, and has 6 Hf at 2.41 Å. On Hf it would change the volume by −6.5 Å³, has a moment of 1.72 μB, and has 2 N at 2.16 Å.", "No site between the atoms was calculated. Each cell was relaxed again after the Co had been pushed 0.3 Å off its place, so that no symmetry could hold it. That gained no more than 0.02 eV. A lower form may still have been missed. Zero-point motion and the entropy of vibrations are left out."]}, "run_times": {"this_property": ["Choice of a supercell: 3 s on 16 vCPUs (Intel Xeon).", "r²SCAN single point (28 atoms, 400 k-points): 3.5 min on 4 vCPUs (Intel Xeon Platinum 8175M).", "r²SCAN single point, 10 runs: from 29 s (28 atoms, 400 k-points) to 8.2 min (56 atoms, 200 k-points, spin-polarised) on 16 vCPUs (AMD EPYC), summing to 23 min.", "r²SCAN relaxation in a fixed cell, 17 runs (56 atoms, 25 k-points): from 23 s (4 steps) to 3.8 min (spin-polarised, 6 steps) on 16 vCPUs, summing to 27 min.", "Together these used 14 vCPU-hours.", "Its runs, timed or not, include those on the perfect crystal, but not any shared ones behind its elements' energies and its competing phases."]}}